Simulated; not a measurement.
{"formula": "Na3Ce3PaS8", "space_group": "R-3m", "property": "refractive index and optical absorption", "method": {"name": "r²SCAN+rVV10 by independent particles, moved to HSE06's gap, without excitons, local fields, phonons or spin–orbit coupling", "program": "dft", "known_error": "We have no test on magnets, and in our tests on 54 other crystals with direct gaps over 1.2 eV, it missed the refractive index measured below the gap by 3% on average."}, "notes": ["Spin–orbit coupling, which is left out, splits a partly filled f shell, and may change the gap and this spectrum markedly.", "The onsets share the error of HSE06's gap. We have no test on such magnets, and in our tests on four magnetic dioxides of actinides HSE06 missed the measured gap by 0.3 eV on average.", "The remaining notes are on the crystal's structure and ground state.", "Few compounds of Pa have been made, so a missing competing phase is likelier than usual.", "r²SCAN leaves the 4f electron of trivalent Ce at the Fermi level, which can make an insulator a metal. A partly filled 4f shell has several states in r²SCAN, and a calculation can end in one that is up to 0.1 eV per atom above the lowest.", "A partly filled 5f shell has several states in r²SCAN, and a calculation can end in one that is up to 0.1 eV per atom above the lowest, with another gap and another ranking of the magnetic orders.", "r²SCAN puts the filled 5f levels of protactinium too high and the empty ones too low, so the real gap may be much wider than r²SCAN's.", "With spin–orbit coupling a gap in r²SCAN+rVV10 is usually too narrow, so it needn't be nearer the real one than the gap without.", "r²SCAN+rVV10 can choose the wrong magnetic order, or give one to a crystal that really has none."], "caution": "Some of these results are doubtful; see the notes after them.", "values": {"refractive_index_at_long_wavelengths": 2.24, "electronic_permittivity": 5.0, "refractive_index_at_589_nm": 2.19, "refractive_index_at_589_nm_by_polarisation": {"across c": 2.21, "along c": 2.17}, "birefringence_at_long_wavelengths": 0.215, "birefringence_at_589_nm": 0.04, "abbe_number": null, "onset_of_direct_absorption_at_1_per_μm_eV": 1.71, "onset_above_band_gap_eV": 0.09, "onset_of_direct_absorption_at_10_per_μm_eV": 1.79, "direct_absorption_at_589_nm_per_μm": 7.9, "efficiency_of_an_ideal_solar_cell_0.5_μm_thick_by_direct_absorption_percent": 25.7}, "structure": {"cell": {"a": 8.306, "c": 19.519}, "sites": [["Na", "9d", 0.5, 0, 0.5], ["Ce", "9e", 0.5, 0, 0], ["Pa", "3a", 0, 0, 0], ["S", "6c", 0, 0, 0.2544], ["S", "18h", 0.1596, 0.8404, 0.0763]], "relaxed_in": "r²SCAN+rVV10", "starting_structure": "a calculated one from the Alexandria database"}, "ground_state": {"method": "r²SCAN+rVV10", "program": "dft", "energy_above_hull_meV_per_atom": 41, "magnetic_order": "ferromagnetic", "kind_of_order_is_decided_in_this_method": false}, "notes_on_the_results": {"notes": ["Every transition is moved up by 1.18 eV, which makes the least direct gap 1.62 eV, as in HSE06. That is also its band gap, to within 0.02 eV.", "The transition across r²SCAN+rVV10's least direct gap, at Γ, is weak: its Kane energy 2|p|²/m is 0.02 eV, as a mean over polarisations (0.00 across c and 0.05 along c). The first transition at that point whose mean Kane energy is 1 eV or more lies 2.73 eV higher.", "Some polarisation reaches 1 per μm at 1.64 eV, and at 1.72 eV all of them do, a spread of 0.08 eV. By axis, it is first reached at 1.72 eV across c and 1.64 eV along c.", "Up to 9 eV, the mean ε₂, smoothed by 0.1 eV, has peaks of 1.2 at 2.1 eV, 7.1 at 5.2 eV and 7.3 at 7.9 eV.", "Light of 589 nm lies above the direct gap, so the index there is the real part of a complex one, which we haven't tested and which can change fast with the wavelength. The mean index rises by 0.0421 from 656 to 486 nm, for an Abbe number of 28.0, which doesn't count, since the crystal absorbs at or near those wavelengths.", "Sunlight (AM1.5G) offers 25.0 mA/cm² above the band gap of 1.61 eV, of which a film 500 nm thick on a mirror, with no reflection at its front, absorbs 21.3. With only the radiative loss of a perfect absorber with that gap, a film's efficiency would be 25.7%. That is as uncertain as the absorption near the edge.", "The shift exceeds the gap that it corrects, so the strength of the absorption near the edge is uncertain. Where that absorption is strong, the index is uncertain too, even at long wavelengths. In a magnet one shift for all transitions is crude, and those within an ion's own shell, which colour many such crystals, are missing. With Pa, spin–orbit coupling could lower the edge by anything from almost nothing to about 1.2 eV, and no value from this spectrum is corrected for that. If p, d or f levels of Pa form a band edge, spin–orbit coupling mixes them, which can brighten a weak or forbidden transition, though not one that parity forbids, and can shrink the spread between polarisations. r²SCAN+rVV10 misplaces the f levels of Ce and Pa, so the transitions from or to them are unreliable.", "The remaining notes are on the crystal's structure and ground state.", "The ground state's moments on protactinium are the spins alone, without the orbital moments that spin–orbit coupling brings. The real moments on protactinium, and their order, may be quite different, or they may vanish.", "The magnetic order is undecided, since the runs disagree on how the lowest states rank.", "The magnetic order is in doubt, since the runs that ranked the orders may have filled the orbitals differently."]}, "run_times": {"this_property": ["HSE06 single point with band energies, 2 runs (15 atoms, 3×3×3 k-mesh, bands at 4 k-points, spin-polarised): 4.7 to 6.7 min each on 16 vCPUs (Intel Xeon).", "PBEsol+U single point, 6 runs (15 atoms, 9 k-points, spin-polarised): 18 s to 9.3 min each on 4 vCPUs (Intel Xeon), summing to 23 min.", "PBEsol+U search for the lowest filling of the orbitals (15 atoms, 9 k-points, spin-polarised, light settings): 89 s on 4 vCPUs (Intel Xeon).", "r²SCAN+rVV10 single point with independent-particle optics, 2 runs (15 atoms, 98 k-points, spin-polarised): 5.8 min (1 k-point for the optics, 68 empty bands) and 10 min (119 empty bands, k·p interpolation between the k-points) on 16 vCPUs (Intel Xeon).", "Together these used 8.9 vCPU-hours."]}}